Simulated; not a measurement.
{"formula": "ZrSnO3", "space_group": "R-3", "property": "core-level binding energy in X-ray photoemission", "of": {"line": "Sn 3d5/2"}, "method": {"name": "HSE06 without the valence electrons' spin–orbit coupling, with a core electron taken out of one atom in a supercell of 40 atoms, and the valence electrons relaxed (ΔSCF)", "program": "dft", "known_error": "In our tests without moments, this calculation in HSE06 put 15 measured lines of elements past Ti too low by 0.4 to 2.8 eV, so only differences between one element's crystals should be set against measurements."}, "notes": ["The hole leaves the supercell charged. The DFT code adds 0.51 eV for its periodic images, with the electrons' permittivity of 4.1 to 4.8 that it gives in r²SCAN.", "Counted from the valence band's top, an energy tells as much of that top as of the atom's charge, and a spectrum that is counted from the Fermi level would lie higher.", "The energies are the calculation's own, with no measured line to set their scale. In the supercell, the DFT code's search for a lower state of the electrons was off. Satellites, vibrations and surfaces are left out.", "The remaining notes are on the crystal's structure and ground state.", "The gap in r²SCAN+rVV10 is typically 20 to 30% too narrow, by our tests."], "values": {"binding_energy_from_the_valence_band_top_eV": 482.93, "counted_from": "the valence band's top"}, "structure": {"cell": {"a": 5.425, "c": 20.283}, "sites": [["Zr", "6c", 0, 0, 0.1677], ["Sn", "6c", 0, 0, 0.392], ["O", "18f", 0.0017, 0.3425, 0.5542]], "relaxed_in": "r²SCAN+rVV10", "starting_structure": "a calculated one from the Alexandria database"}, "ground_state": {"method": "r²SCAN+rVV10", "program": "dft", "energy_above_hull_meV_per_atom": 165, "magnetic_order": "none"}, "notes_on_the_results": {"notes": ["The same calculation in plain r²SCAN gives 485.60 eV. Part of that difference is the core's own, and alike in all of the element's crystals."]}, "run_times": {"this_property": ["HSE06 single point (10 atoms, 36 k-points): 10 s on 16 vCPUs (Intel Xeon).", "r²SCAN DFPT permittivity and Born charges with their ground state (10 atoms, 128 k-points, further k-points of its own for the field's response): 11 s on 16 vCPUs (Intel Xeon).", "pydefect, image-charge correction: 1 s on 4 vCPUs (Intel Xeon).", "HSE06 ΔSCF core-level binding energy from a ground state and a spin-polarised core-hole run (40 atoms, 9 k-points): 12 min on 16 vCPUs (Intel Xeon).", "r²SCAN+rVV10 single point (10 atoms, 36 k-points): 6 s on 4 vCPUs (Intel Xeon).", "r²SCAN single point (10 atoms, 36 k-points): 6 s on 4 vCPUs (Intel Xeon).", "r²SCAN ΔSCF core-level binding energy from a ground state and a spin-polarised core-hole run (40 atoms, 9 k-points): 38 s on 16 vCPUs (Intel Xeon).", "Together these used 3.4 vCPU-hours."]}}